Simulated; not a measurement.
{"formula": "La2CoGe", "space_group": "P2_1/m", "property": "orbital make-up of the electronic states", "method": {"name": "r²SCAN, with Löwdin's projections of the states", "program": "our DFT code", "known_error": "In our tests on 61 crystals, our DFT code and VASP agreed within 0.05 eV on a centre and 1 point on a share nine times in ten, but another choice of orbitals often changes a share by 10 to 60% of itself, and typically moves a centre by 0.1 eV, or by 0.3 for an early metal's d and 0.7 for a metal's p."}, "notes": ["Our DFT code projects the states on free atoms' orbitals, made orthogonal by Löwdin's method, and our own script averages over energy, so counts and shares are approximate.", "A shell's centre is the mean energy of the middle 80% of its filled states, over all its element's atoms, and its marks are the means around their 10% and 90% points. Its count includes its share of the bonds, so a formally empty shell has one too.", "Energies are from the Fermi level, and states are counted down to −12 eV, or −17 for La 5d, Ge 4s and Ge 4p. A shell may have gaps between its marks, so its centre is a mean and needn't be a level. Weight in a distant band can pull a mark far out, and the centre too.", "Densities of states are of both spins, and are converged to about 5%, except beside narrow peaks and in dips. Those at the Fermi level are averaged over about 0.1 eV, so beside a steep edge they take in its tail.", "The rest of the states lies in shells that aren't named, such as most elements' outer s, or in no orbital, as between the atoms. Most metals' empty p shells aren't projected on, so their neighbours' counts and shares take in part of that weight.", "The d shell of La is wide enough to take in part of the neighbours' states, so its weight in the filled states and at the Fermi level can be too high.", "The f shell of La is empty in the free atom, so its count is mixed in from other states, and its weight in the filled states and at the Fermi level depends much on the projection.", "The remaining notes are on the crystal's structure and ground state.", "r²SCAN puts the magnetic metals Cr, Fe and Co too low in energy beside many of their compounds, so one that has been made can seem unstable, most of all where that element is among its competing phases."], "values": {"filled_shells": {"La 5d": {"electrons_per_atom": 2.2, "centre_eV": -1.8, "lower_mark_eV": -5.3, "upper_mark_eV": -0.3}, "La 4f": {"electrons_per_atom": 0.2, "centre_eV": -1.36, "lower_mark_eV": -3.1, "upper_mark_eV": -0.3}, "Co 3d": {"electrons_per_atom": 7.9, "centre_eV": -1.48, "lower_mark_eV": -2.5, "upper_mark_eV": -0.6}, "Ge 4s": {"electrons_per_atom": 1.3, "centre_eV": -8.3, "lower_mark_eV": -8.6, "upper_mark_eV": -6.5}, "Ge 4p": {"electrons_per_atom": 3.0, "centre_eV": -2.18, "lower_mark_eV": -3.5, "upper_mark_eV": -0.4}}, "states_at_the_fermi_level_per_eV_per_atom": 0.72, "mean_states_per_eV_per_atom_in_ranges_from_the_fermi_level": {"−1.5 to 0 eV": 1.21, "−0.3 to 0 eV": 0.88, "0 to 0.3 eV": 0.72, "0 to 1.5 eV": 0.84}, "shares_at_the_fermi_level_percent": {"La 5d": 51, "Co 3d": 20, "Ge 4p": 11, "La 4f": 4, "Ge 4s": 1, "the rest": 13}, "states_at_the_fermi_level_per_eV_per_atom_of_its_element": {"La 5d": 0.74, "La 4f": 0.065, "Co 3d": 0.58, "Ge 4s": 0.031, "Ge 4p": 0.31}}, "structure": {"cell": {"a": 5.989, "b": 4.487, "c": 7.997, "beta": 104.93}, "sites": [["La", "2e", 0.2494, 0.25, 0.456], ["La", "2e", 0.2363, 0.25, 0.9122], ["Co", "2e", 0.4893, 0.25, 0.2591], ["Ge", "2e", 0.6862, 0.25, 0.797]], "relaxed_in": "r²SCAN", "starting_structure": "a calculated one from the Alexandria database"}, "ground_state": {"method": "r²SCAN", "program": "our DFT code", "energy_above_hull_meV_per_atom": 161, "magnetic_order": "none"}, "notes_on_the_results": {"notes": ["Within 1.5 eV of the Fermi level the density of states, per eV and atom and averaged over about 0.1 eV, is highest (2.05) at −1.00 eV. It stays above half of that from −2.03 to −0.83 eV, which reaches beyond those 1.5 eV. Within 1.5 eV of the Fermi level it is lowest (0.63) at +0.35 eV."]}, "run_times": {"this_property": ["Our DFT code, r²SCAN single point with density of states (8 atoms, 240 k-points, 1,620-point k-mesh for the density of states): 80 s on 16 vCPUs (Intel Xeon)."]}}